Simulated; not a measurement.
{"formula": "Ba2GaAsP", "space_group": "Pmmn", "property": "electric field gradients and quadrupole couplings", "method": {"name": "r²SCAN+rVV10", "program": "dft", "known_error": "In our tests on 74 crystals, 83 quadrupole couplings of various elements lay typically 10% from the measured ones, and within 25% four times in five, though small ones can be far off."}, "notes": ["The gradients are for atoms at rest. Vzz is the tensor's principal value of largest size. A coupling is the size of eQVzz/h, for the isotope's tabulated quadrupole moment Q (Stone, IAEA, INDC(NDS)-0833, 2021)."], "caution": "Some of these results are doubtful; see the notes after them.", "structure": {"origin_choice": 2, "cell": {"a": 4.424, "b": 8.63, "c": 7.924}, "sites": [["Ba", "4e", 0.25, 0.0145, 0.2351], ["Ga", "2a", 0.25, 0.25, 0.5873], ["As", "2a", 0.25, 0.25, 0.8909], ["P", "2b", 0.25, 0.75, 0.5463]], "relaxed_in": "r²SCAN+rVV10", "starting_structure": "a calculated one from the Alexandria database"}, "values": {"sites": {"Ba": {"Vzz_1e21_V_per_m2": -1.87, "asymmetry": 0.21, "isotope": "137Ba", "quadrupole_coupling_size_MHz": 10.7, "highest_NQR_line_MHz": 5.38}, "Ga": {"Vzz_1e21_V_per_m2": 6.27, "asymmetry": 0.97, "isotope": "69Ga", "quadrupole_coupling_size_MHz": 25.9, "highest_NQR_line_MHz": 14.8}, "As": {"Vzz_1e21_V_per_m2": 14.5, "asymmetry": 0.75, "Vzz_axis": "along c (towards a neighbouring Ga)", "isotope": "75As", "quadrupole_coupling_size_MHz": 109, "highest_NQR_line_MHz": 59.5}, "P": {"Vzz_1e21_V_per_m2": 8.7, "asymmetry": 0.27}}}, "ground_state": {"method": "r²SCAN+rVV10", "program": "dft", "energy_above_hull_meV_per_atom": 94, "magnetic_order": "none"}, "notes_on_the_results": {"notes": ["By Löwdin's projections, As's p orbital along the axis of Vzz holds 1.14 electrons, and the two across it 1.38 each on average. These counts move charge from anions to cations, so they compare only between sites with like neighbours, and to about 0.03 electron. In our tests such counts followed large changes of a gradient, but not always those of about 10%.", "At Ba, Ga and P, a coarser mesh of k-points may change the gradient by up to a quarter, or by 0.04 × 10²¹ V/m² where it is small.", "Where the asymmetry is near 1, Vzz's sign and axis say little."]}, "run_times": {"this_property": ["r²SCAN+rVV10 single point with electric field gradients, 2 runs (10 atoms): 18 s (648 k-points) and 28 s (1,344 k-points) on 16 vCPUs (AMD EPYC).", "r²SCAN+rVV10 single point (10 atoms, 320 k-points): 13 s on 16 vCPUs (AMD EPYC).", "Together these used 16 vCPU-minutes."]}}